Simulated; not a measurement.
{"material": "amorphous Si₅₃La₃₀Hf₁₇ oxide", "family": "optical oxide films and glasses", "design": {"base": "Si", "second": "La", "second_percent": 30, "third": "Hf", "third_percent": 17, "fourth": null, "fourth_percent": 0}, "nominal_atomic_percent": {"Hf": 5.96, "La": 10.53, "O": 64.91, "Si": 18.6}, "method": "One cell of this glass, which learned potentials quenched from the melt and DFT then relaxed. One cell's values scatter about the glass's. Springs kept the hot anions from pairing. So fast a quench leaves more disorder than a real glass has, and the composition may really crystallise or unmix. VASP then calculated the cells in r²SCAN+rVV10 at one k-point, without spin. A cell counts as relaxed if no force is over 0.15 eV/Å. A learned potential proposes how the ions follow a strain or a field, and directions in which it slides are pinned. That can leave one cell's modulus a fifth too high. The moduli are Voigt's averages, an upper bound. Neighbours are counted within 1.32 times the cation's usual distance to its three nearest anions, and their means are over the cations. The mean bond length averages each kind of bond's median. The formation energy is from the elements' crystals and molecules, whose runs had their own cutoff and k-meshes, with no correction. The electrons' responses are plain r²SCAN's. The spectrum is of independent electrons on a finer mesh, with the empty bands raised by HSE06's shift. Tauc's line is fitted where α is 30,000 to 200,000 per cm, and no gap is given where it ends well below the cells' lowest transitions. The index is at 633 nm, from ε∞ in a finite field, with that spectrum's dispersion.", "check_against_measurements": {"summary": "Against measurements on dense films and bulk glasses of oxides and oxynitrides, this method's mean error, and its root-mean-square error in a change, were: density 1% low and 5% (45 cases); Young's modulus 18% low and 21% (29 cases); index 1% high and 3% (34 cases); dielectric constant κ 3% low and 37% (76 cases); Tauc gap 13% low and 23% (31 cases, and 1 with no value). Over amorphous materials of all sorts, they were 1% high and 2% for 50 bond lengths, and 1% high and 13% for 53 coordination numbers. No formation energy or thermal conductivity was compared.", "properties": {"density": {"bar": "met", "least_change_taken_as_resolved": "12%"}, "Young's modulus": {"bar": "missed, with an error in a change of 21% (23% among films), against a bar of 11% and 64% for predicting no change", "least_change_taken_as_resolved": "26%"}, "refractive index": {"bar": "missed, with an error in a change of 4.1% among films, against a bar of 3.5% and 19% for predicting no change", "least_change_taken_as_resolved": "7%"}, "dielectric constant κ": {"bar": "missed, with an error in a change of 37% (45% among films), against a bar of 15% and 90% for predicting no change", "least_change_taken_as_resolved": "57%"}, "Tauc gap": {"bar": "missed, with an error in a change of 23%, against a bar of 9% and 39% for predicting no change", "least_change_taken_as_resolved": "26%"}, "mean bond length": {"bar": "missed, with an error in a change of 2.7% among films, against a bar of 2% and 22% for predicting no change", "least_change_taken_as_resolved": "4%"}, "mean coordination number": {"bar": "missed, with an error in a change of 13% (15% among films), against a bar of 10% and 69% for predicting no change", "least_change_taken_as_resolved": "17%"}}}, "known_limit": "In the comparison with measurements, five of nine films with much La or Zr had a calculated κ of 1.6 to 1.8 times the measured one, though two of LaLuO₃ had a third too little. So a rise in κ that comes from adding either may not be real.", "atoms_in_the_cell": {"Hf": 6, "La": 10, "O": 65, "Si": 19}, "density_g_per_cm3": 4.75, "youngs_modulus_gpa": 73.501, "mean_coordination": 5.2, "mean_bond_length_angstrom": 2.065, "formation_energy_ev_per_atom": -3.342, "bulk_modulus_gpa": 60.618, "shear_modulus_gpa": 28.315, "failures": [], "structure_from_the_learned_potential": {"cubic_cell_side_angstrom": 11.25, "positions_angstrom": {"Hf": [[7.132, 10.174, 3.493], [1.96, 9.942, 9.882], [6.097, 7.226, 10.791], [4.874, 9.626, 8.718], [10.629, 0.521, 7.673], [9.175, 1.11, 1.092]], "La": [[10.581, 8.33, 2.854], [0.875, 3.784, 0.951], [1.831, 6.04, 4.614], [1.221, 9.269, 6.298], [3.766, 6.461, 7.842], [4.351, 2.026, 9.626], [6.698, 0.942, 6.702], [6.458, 6.803, 3.828], [10.953, 0.976, 4.119], [3.24, 10.386, 2.667]], "O": [[3.641, 11.034, 9.412], [3.425, 7.817, 5.955], [10.591, 6.113, 4.048], [11.006, 2.49, 7.507], [1.999, 1.168, 3.577], [6.356, 2.663, 8.59], [5.493, 3.066, 5.379], [0.654, 10.307, 2.476], [2.865, 3.089, 5.344], [4.351, 1.588, 7.158], [9.201, 0.686, 5.992], [5.961, 6.827, 6.09], [6.195, 0.856, 4.251], [7.994, 7.129, 10.335], [6.866, 5.22, 7.812], [3.119, 10.113, 4.936], [10.119, 3.251, 11.249], [1.034, 8.34, 10.716], [6.592, 3.196, 2.923], [2.95, 8.762, 8.544], [7.846, 7.705, 7.767], [0.76, 6.147, 1.008], [10.28, 5.03, 7.782], [7.616, 10.038, 5.527], [5.045, 9.841, 6.74], [7.98, 8.409, 3.121], [5.139, 0.786, 0.087], [0.597, 5.78, 9.714], [10.395, 10.869, 0.294], [5.357, 9.006, 4.21], [1.756, 3.782, 3.153], [1.105, 6.613, 7.172], [9.23, 2.629, 2.659], [5.505, 7.103, 1.516], [5.365, 7.657, 8.992], [7.779, 2.281, 0.243], [6.614, 10.857, 8.741], [1.915, 11.112, 0.372], [3.098, 8.204, 1.853], [8.979, 0.708, 8.958], [4.056, 6.404, 3.635], [2.979, 3.744, 10.77], [3.484, 5.459, 1.389], [0.609, 0.226, 6.054], [8.159, 4.308, 9.774], [8.586, 0.022, 2.622], [7.618, 11.006, 11.197], [8.5, 6.149, 5.813], [8.454, 3.221, 7.313], [8.125, 4.622, 1.199], [0.738, 10.766, 8.695], [1.072, 8.043, 4.295], [5.623, 9.354, 10.812], [3.932, 4.197, 7.416], [0.051, 1.464, 1.629], [9.961, 9.785, 7.112], [2.862, 6.445, 10.402], [10.115, 9.865, 4.535], [8.753, 9.419, 9.537], [4.183, 2.376, 3.174], [5.817, 10.386, 1.951], [10.107, 3.948, 5.44], [10.245, 7.445, 8.703], [5.187, 5.384, 10.519], [8.261, 4.889, 3.728]], "Si": [[0.483, 11.203, 1.129], [11.231, 6.231, 8.279], [8.562, 3.656, 11.174], [7.414, 3.834, 8.431], [8.079, 3.735, 2.582], [10.015, 3.63, 7.054], [8.75, 7.892, 9.095], [7.29, 6.482, 6.894], [9.448, 5.298, 4.778], [4.305, 9.124, 5.466], [3.682, 5.164, 11.063], [5.637, 2.329, 3.888], [4.127, 2.986, 6.392], [9.189, 10.267, 5.795], [3.952, 6.879, 2.089], [6.008, 10.748, 0.392], [2.669, 2.599, 3.788], [8.028, 10.838, 9.583], [1.265, 6.767, 10.859]]}}, "structure_relaxed_by_dft": {"cubic_cell_side_angstrom": 11.213, "positions_angstrom": {"Hf": [[7.156, 10.14, 3.469], [1.971, 9.922, 9.852], [6.098, 7.192, 10.748], [4.878, 9.584, 8.692], [10.597, 0.524, 7.654], [9.138, 1.132, 1.04]], "La": [[10.55, 8.248, 2.821], [0.816, 3.803, 0.929], [1.84, 5.996, 4.612], [1.237, 9.258, 6.283], [3.752, 6.435, 7.835], [4.323, 2.024, 9.592], [6.641, 0.914, 6.661], [6.451, 6.774, 3.796], [10.846, 0.957, 4.07], [3.238, 10.372, 2.653]], "O": [[3.649, 11.0, 9.381], [3.437, 7.791, 5.944], [10.573, 6.056, 3.995], [10.999, 2.491, 7.541], [1.955, 1.143, 3.556], [6.314, 2.65, 8.544], [5.451, 3.053, 5.345], [0.622, 10.248, 2.432], [2.827, 3.079, 5.304], [4.301, 1.564, 7.12], [9.149, 0.674, 5.997], [5.974, 6.847, 6.041], [6.198, 0.856, 4.202], [8.008, 7.109, 10.327], [6.837, 5.208, 7.752], [3.13, 10.088, 4.916], [10.024, 3.159, 11.198], [1.024, 8.344, 10.698], [6.539, 3.217, 2.885], [2.96, 8.721, 8.534], [7.85, 7.691, 7.755], [0.737, 6.187, 1.082], [10.236, 5.012, 7.804], [7.581, 9.985, 5.508], [5.059, 9.826, 6.717], [7.993, 8.363, 3.078], [5.093, 0.777, 0.114], [0.569, 5.752, 9.766], [10.358, 10.862, 0.23], [5.367, 8.984, 4.18], [1.726, 3.766, 3.114], [1.142, 6.542, 7.199], [9.194, 2.624, 2.652], [5.493, 7.075, 1.497], [5.381, 7.621, 8.954], [7.672, 2.298, 0.278], [6.605, 10.823, 8.714], [1.918, 11.099, 0.362], [3.088, 8.194, 1.796], [8.968, 0.746, 8.968], [4.034, 6.413, 3.625], [2.937, 3.722, 10.74], [3.48, 5.428, 1.402], [0.586, 0.242, 6.028], [8.1, 4.305, 9.731], [8.612, 0.035, 2.614], [7.593, 10.99, 11.173], [8.521, 6.147, 5.804], [8.432, 3.199, 7.283], [8.115, 4.638, 1.196], [0.752, 10.712, 8.64], [1.075, 7.998, 4.299], [5.623, 9.315, 10.777], [3.896, 4.182, 7.381], [0.045, 1.467, 1.612], [9.927, 9.746, 7.115], [2.84, 6.432, 10.404], [10.072, 9.819, 4.523], [8.743, 9.405, 9.532], [4.147, 2.339, 3.14], [5.823, 10.336, 1.955], [10.106, 3.929, 5.443], [10.255, 7.442, 8.691], [5.161, 5.351, 10.465], [8.228, 4.859, 3.74]], "Si": [[0.472, 11.169, 1.099], [11.21, 6.193, 8.302], [8.482, 3.646, 11.13], [7.374, 3.821, 8.377], [8.041, 3.73, 2.57], [9.997, 3.614, 7.06], [8.757, 7.882, 9.08], [7.288, 6.484, 6.864], [9.433, 5.269, 4.768], [4.322, 9.095, 5.444], [3.665, 5.135, 11.038], [5.606, 2.324, 3.851], [4.086, 2.968, 6.357], [9.153, 10.21, 5.793], [3.938, 6.87, 2.072], [5.987, 10.714, 0.397], [2.631, 2.574, 3.751], [8.016, 10.821, 9.562], [1.255, 6.778, 10.881]]}}, "run_times": ["melt and quench on the learned potential PET-MAD-S 1.6 (with VASP's single points, to correct its pressure), 6 runs (97 to 102 atoms): 6,367 to 8,955 s each on 4 vCPUs (AMD EPYC, Intel Xeon).", "r²SCAN+rVV10 relaxation in VASP, 6 runs (97 to 102 atoms): 442 to 1,055 s each on 16 vCPUs (AMD EPYC, Intel Xeon).", "r²SCAN response to a field in VASP, 4 runs (97 atoms): 1,125 to 2,959 s each on 16 vCPUs (AMD EPYC, Intel Xeon).", "r²SCAN response to a field in VASP (again, by damped steps, as the Born charges had missed their sum rule) (97 atoms): 1,361 s on 16 vCPUs (Intel Xeon).", "r²SCAN+rVV10 force constants in VASP, 4 runs (97 atoms): 776 to 2,287 s each on 16 vCPUs (AMD EPYC, Intel Xeon).", "r²SCAN+rVV10 elastic constants in VASP, 6 runs (97 to 102 atoms): 1,047 to 1,585 s each on 16 vCPUs (AMD EPYC, Intel Xeon).", "HSE06 levels in VASP, 4 runs (97 atoms): 231 to 319 s each on 16 vCPUs (AMD EPYC, Intel Xeon).", "r²SCAN optical spectrum in VASP, 4 runs (97 atoms): 721 to 1,310 s each on 16 vCPUs (AMD EPYC, Intel Xeon)."]}